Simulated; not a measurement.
{"step": "NiCl2* → NiCl* + Cl*", "covered_by": "N(CH3)2*, 4 in the cell, or 3.5 a nm²", "face": "NiSi₂(111)", "about": "Part of a network of reactions for the thermal atomic layer deposition of NiSi2 on itself. The slab was cut from the crystal at rev-vdW-DF2's lattice (a = 5.437 Å), and is 10.9 Å thick, with its lowest 50% of atoms held and Si outermost. In rev-vdW-DF2 it had the lowest surface energy of 18 endings of 9 low-index faces that aren't polar, each in its smallest cell, at chemical potentials midway between those of the film's equilibria with its two neighbouring solids. In rev-vdW-DF2's tests of this slab with Cl, CO and an adatom, a finer k-mesh than the energies' moved an energy of adsorption by up to 0.02 eV (2.5%), a wider cell (where the site was the same) by 0.009 eV (1.1%), and more held layers by 0.01 eV (1.2%), where the percentages are of those energies' mean size.", "method": "Plane-wave PAW DFT in our DFT code. rev-vdW-DF2 made the structures and vibrations, from starts that learned potentials proposed, and r²SCAN+rVV10, optB88-vdW and RPBE are single points on those structures. optB88-vdW is close kin to rev-vdW-DF2, so their agreement shows little. RPBE has no dispersion, so it binds large fragments too weakly, to the slab and to each other. A star marks what is adsorbed. Energies are electronic, with no zero-point energy unless they say so. PET-MAD ran with D3 dispersion. The slab is Ni36Si72, with its lowest 54 atoms held, in a cell of 1.15 nm² by 27.5 Å, with a dipole correction. Its k-mesh is 2×2 shifted for structures and 3×3 shifted for energies, which are extrapolated from a Gaussian smearing of 0.2 eV. Each energy had a search for lower electronic states. rev-vdW-DF2's also tested for a magnet, and the other methods have spin only where it found one. In a bond or a structure the slab's atoms are marked (s) and the layer's (l), and z is from the slab's highest atom under the layer alone. Atoms count as bonded within 1.22 times the sum of their covalent radii plus 0.1 Å, and hollows of different stacking aren't told apart. Wavenumbers are with the slab held still, so by the reduced mass the stretch of a bond to one of its atoms is too low, by up to about half where that atom is much the lighter. The layer is held still too, so the stretch of a heavy atom's bond to one of its light atoms can be several times too low. The layer's copies are spectators, and whatever the equation names is added to them. Every structure has that same count, which stay whole on the slab but are arranged anew, and its energy is taken against the layer alone, as its own search arranged it, which needn't be the lowest way. What is added can squeeze the spectators into the rest of a small cell, which can cost more than on a wide face at this coverage. Only a metal atom that is added, bare or in a complex, may bond to spectators, and not if one of its ligands is their like. Any other bond to one counts as another species, and so as another step. Whether such a layer would form, or last at a process's temperature, isn't tested here. Each reactant and product is at its lowest found, in a cell of its own with the whole layer. But NiCl2* was sought by landing the free molecule, so a lower form may lie behind a barrier. A path may pass through such a form, and the values still count from the given one.", "the_layer_alone_in_rev-vdW-DF2": {"copies_by_their_bonds": {"N to 1 Si": 4}}, "search": "The learned potential PET-MAD began 18 scans and 40 guesses with the bonds half made, tried tops in 64 further arrangements of the spectators, and refined the lowest. DFT tried 2 of its lowest paths, and a lower one may exist. Moves between sites, of the spectators too, are taken to be faster than the step.", "known_errors": ["Against 15 barriers of small molecules on Ru, Rh, Ir and NiAl, derived from measurements (three are those of functionals that match molecular beams, one of them RPBE), the mean absolute error was 0.41 eV (46% of the mean size) in rev-vdW-DF2, 0.50 (55%) in r²SCAN+rVV10, 0.35 (39%) in optB88-vdW and 0.16 (18%) in RPBE. On average rev-vdW-DF2 put the 7 from the gas 0.56 eV (77%) too low, the 5 splittings on the surface 0.29 eV (31%) too low and the 3 recombinations 0.28 eV (22%) too high. In rev-vdW-DF2, 29 differences between them of over 0.2 eV (0.87 on average) were 58% off, and 86% had the right sign. So rev-vdW-DF2 missed our pass mark (0.2 eV and 25%, with differences under 50% off and 85% right in sign). RPBE met it. Trends between faces are barely tested. No measured case had a halogen, a precursor or a large ligand, or was on Mo or a silicide.", "In all 26 whole reactions that were checked against tabulated enthalpies (of metal halides, carbonyls and RuO₄), all four methods put the way from the gaseous precursor to the film too far uphill, by a mean 1.6 to 1.9 eV a molecule (47% to 57% of the mean size). Their spread doesn't show this error, and how it's shared among the steps is unknown.", "That check is of clean faces. Among spectators only two values were checked, water's binding among O on Ru and CO's barrier to burning among O on Rh (with 0.44 of a layer, against the measured 0.5), and the mean absolute error was 0.18 eV (20% of the mean size) in rev-vdW-DF2, 0.33 (37%) in r²SCAN+rVV10, 0.18 (21%) in optB88-vdW and 0.27 (30%) in RPBE. These are too few for a pass.", "A lower arrangement may exist. A fragment that is no step's reactant has seldom had such a start.", "Of 161 random states and tops on covered faces, a search twice as long from another seed found one lower by over 0.1 eV for 29 (18%), by 1.12 eV at most, and only a higher one for 25. It found one for 1 of the 2 that had none.", "In 14 random cases with no spin in the narrower cells, VASP's r²SCAN+rVV10 gave the saddles' heights over their two ends within 0.008 eV of this program's on average (1.0% of their mean size), and 0.04 eV at worst."], "outcome": "On the lowest proposed path DFT found no saddle, and its start relaxed straight to the products. The top is no stationary point: DFT relaxed it with its reacting coordinates held where PET-MAD's path was highest, and with springs on any other bond within the adsorbate that was about to part.", "reaction_energy_eV": {"covered": {"rev-vdW-DF2": -1.11, "r²SCAN+rVV10": -1.22, "optB88-vdW": -1.03, "RPBE": -1.13, "range": "0.19 eV, 17% of their mean size (0.19 eV without RPBE)", "signs": "agree"}, "clean": {"rev-vdW-DF2": -0.89, "r²SCAN+rVV10": -1.12, "optB88-vdW": -0.81, "RPBE": -0.98}}, "entrance": "PET-MAD pressed the molecule through the layer onto the slab and lifted it off in several ways, and DFT relaxed only the highest point of the lowest one or two, with the height of its centre held and springs that keep its bonds from stretching far, which can raise it. A point whose layer then moved by over 0.8 Å is passed over, so the easiest way in may be lower. It lay 4.3 Å from the slab, and at -0.75 eV against the free molecule in rev-vdW-DF2. So no clear barrier over the gas was seen, but the potential may hide one further in. The layer moved by up to 0.5 Å in that relaxation, so a point further in may lie higher.", "in_rev-vdW-DF2": {"apart": {"NiCl2*": "Ni to 1 Ni and 2 Si; Cl to 1 Si", "NiCl*": "Ni to 3 Ni and 4 Si", "Cl*": "Cl to 1 Si"}, "along_the_path": {"top": {"eV_against_the_top_on_the_structures_mesh": 0.0, "parting_Ni1–Cl2_Å": 3.21, "bonded": "Ni to 3 Ni and 4 Si; Cl to 1 Si (×2)"}, "after": {"eV_against_the_top_on_the_structures_mesh": -0.06, "parting_Ni1–Cl2_Å": 3.19, "bonded": "Ni to 3 Ni and 4 Si; Cl to 1 Si (×2)"}}, "at_the_top": {"bonds_to_the_slab_Å": {"Ni1–Si(s)": [2.21, 2.26, 2.31, 2.33], "Ni1–Ni(s)": [2.55, 2.6, 2.6], "Cl2–Si(s)": [2.13], "Cl3–Si(s)": [2.65]}, "own_bonds_Å": {"Ni1–Cl3": 2.29}, "bader_charge_e": -1.44, "bader_charges_e": {"Ni1": -0.16, "Cl2": -0.72, "Cl3": -0.57}, "work_function_eV": {"the_layer_alone": 3.8, "with_it": 4.31}, "wavenumbers_cm-1": "10 73 115 148 159 194 198 280 292", "to_the_nearest_spectators_Å": ["Cl2–H(l) 2.50", "Cl3–H(l) 3.19", "Cl2–C(l) 3.21"], "structure_Å": "Ni1 0.00 0.00 0.42; Cl2 0.28 -2.63 2.25; Cl3 -0.93 0.69 2.39; Si(s) -0.08 -0.03 -1.79; Ni(s) 1.86 -1.16 -0.89; Ni(s) -0.07 2.20 -0.98; Ni(s) -1.95 -1.16 -0.86; Si(s) 0.00 -2.32 0.16; Si(s) -1.98 1.11 0.00; Si(s) 1.90 1.10 -0.12; H(l) -2.05 -3.47 1.88; H(l) -4.03 1.22 2.90; C(l) 3.27 -1.57 2.73"}}, "notes": ["Where a top lies below the reactants or the products, the barrier is only the rise to the higher of those."], "doubts": ["Some of these results are doubtful; see the notes after them."], "notes_on_the_results": {"doubts": ["On PET-MAD 11 of 56 starts of NiCl2* broke up, so it may split where it reaches the slab, as most of those starts put it in a ready hole in the layer. Its state is only the lowest that stayed whole.", "On PET-MAD 18 of 48 starts of NiCl2* on the clean face broke up, so it may split as it lands. Its state is only the lowest that stayed whole.", "Another path has a saddle in rev-vdW-DF2, at +0.29 eV from this top."]}, "run_times": ["a search for a fragment's layers with the learned potential PET-MAD (189 atoms): 6,676 s on 16 vCPUs (AMD EPYC).", "anneals by molecular dynamics, and relaxations with a learned potential, and not DFT (144 atoms): 36 s on one shared H100.", "relaxations with a learned potential, and not DFT (144 atoms): 2 s on one shared H100.", "rev-vdW-DF2 relaxation of a slab in our DFT code, 5 runs (144 atoms): 121 to 542 s each on 16 vCPUs (AMD EPYC, Intel Xeon).", "rev-vdW-DF2 single point on a slab in our DFT code, with a search for lower electronic states, 3 runs (144 to 147 atoms): 49 to 400 s each on 16 vCPUs (AMD EPYC, Intel Xeon).", "a search for a fragment's poses with the learned potential PET-MAD (111 atoms): 668 s on 16 vCPUs (AMD EPYC).", "a search for a step's saddles with the learned potential PET-MAD, 2 runs (111 to 147 atoms): 1,318 to 2,143 s each on 16 vCPUs (AMD EPYC).", "a search for a fragment's poses among spectators with the learned potential PET-MAD (147 atoms): 2,060 s on 16 vCPUs (AMD EPYC).", "rev-vdW-DF2 search for a saddle and its ends in our DFT code, with the learned potential PET-MAD choosing the steps (147 atoms): 1,258 s on 16 vCPUs (AMD EPYC).", "r²SCAN+rVV10 single point on a slab in our DFT code, with a search for lower electronic states, 2 runs (144 to 147 atoms): 164 to 685 s each on 16 vCPUs (AMD EPYC, Intel Xeon).", "optB88-vdW single point on a slab in our DFT code, with a search for lower electronic states, 2 runs (144 to 147 atoms): 119 to 259 s each on 16 vCPUs (AMD EPYC, Intel Xeon).", "RPBE single point on a slab in our DFT code, with a search for lower electronic states, 2 runs (144 to 147 atoms): 139 to 163 s each on 16 vCPUs (Intel Xeon).", "rev-vdW-DF2 force constants of an adsorbate by finite differences in our DFT code (147 atoms): 315 s on 16 vCPUs (AMD EPYC)."]}